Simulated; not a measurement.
{"series": "Capture at the levels of Ba_Hf–Li_i in monoclinic HfO₂", "what_changes": "the charge", "about": "These values are gathered from the members' own records, and the series may have further members that aren't given here. A pair of members is compared in the methods that have both. The methods disagree on it if two put it in opposite orders, each by more than any stated margin, and it's otherwise too close to tell if one is within that margin. Signs are counted likewise. A percentage is null where the mean size is within the margin. Agreement between methods doesn't show that they're right.", "quantities": [{"quantity": "the level above the valence band, in eV", "methods_and_checks": ["DFT, in supercells of 120 to 224 sites, with the screened hybrid HSE06, r²SCAN with 1/ε∞ of exact exchange (DD-r²SCAN), the middle-range hybrid HISS and plain r²SCAN. Each has its own band edges and its own curves, along the line between the two charges' minima. A small v is a vacancy. HSE06's levels passed their lab check, missing 55 measured ones, mostly in Si, Ge and GaN, by 0.13 eV on average (10% of the gap), while HISS's and r²SCAN's failed it. HSE06's differences within a host missed by 0.14 eV, nearly their own mean size, its only three in oxides were about 0.4 eV too shallow, and no gate oxide or silicon nitride was checked."], "members": [{"member": "(+1/0)", "note": "0 is never the stable charge. Its own record has further notes.", "HSE06": 1.42, "DD-r²SCAN": 1.71, "HISS": 1.98, "r²SCAN": 0.49}, {"member": "(0/-1)", "note": "0 is never the stable charge. Its own record has further notes.", "HSE06": 1.36, "DD-r²SCAN": 1.84, "HISS": 1.82, "r²SCAN": 0.74}], "agreement": {"margin": 0.03, "all methods": {"on_each_member's_sign": {"agree": 2, "disagree": 0}, "on_each_pair's_order": {"agree": 0}}, "DD-r²SCAN against HSE06": {"on_each_member's_sign": {"agree": 2, "disagree": 0}, "on_each_pair's_order": {"agree": 0}, "mean_difference": 0.385, "mean_absolute_difference_as_percent_of_the_mean_size": 27.7, "mean_absolute_difference_in_changes_between_members_as_percent_of_their_mean_size": 316.7}, "HISS against HSE06": {"on_each_member's_sign": {"agree": 2, "disagree": 0}, "on_each_pair's_order": {"disagree": 0}, "mean_difference": 0.51, "mean_absolute_difference_as_percent_of_the_mean_size": 36.7, "mean_absolute_difference_in_changes_between_members_as_percent_of_their_mean_size": 166.7}, "r²SCAN against HSE06": {"on_each_member's_sign": {"agree": 2, "disagree": 0}, "on_each_pair's_order": {"agree": 0}, "mean_difference": -0.775, "mean_absolute_difference_as_percent_of_the_mean_size": 55.8, "mean_absolute_difference_in_changes_between_members_as_percent_of_their_mean_size": 516.7}}}, {"quantity": "the mean of the two charges' relaxation energies, in eV", "methods_and_checks": ["DFT, in supercells of 120 to 224 sites, with the screened hybrid HSE06, r²SCAN with 1/ε∞ of exact exchange (DD-r²SCAN), the middle-range hybrid HISS and plain r²SCAN. Each has its own band edges and its own curves, along the line between the two charges' minima. A small v is a vacancy. These missed their lab check: 20 in HSE06, mostly in GaN, were too large by 0.17 eV on average (53% of their mean), as an offset and not a factor, though changes within a host were good to 28%."], "members": [{"member": "(+1/0)", "note": "0 is never the stable charge. Its own record has further notes. In r²SCAN the relaxation energy of Ba_Hf–Li_i(+1) is from a calculated point that the curves leave out, where the carrier has partly spread.", "HSE06": 3.13, "DD-r²SCAN": 3.27, "HISS": 3.66}, {"member": "(0/-1)", "note": "0 is never the stable charge. Its own record has further notes. r²SCAN's rests on an extended curve.", "HSE06": 1.46, "DD-r²SCAN": 1.55, "HISS": 1.65, "r²SCAN": 1.2}]}, {"quantity": "the classical barrier to capturing an electron, in eV, where the level is in the gap and the curves give one under 2.5", "methods_and_checks": ["DFT, in supercells of 120 to 224 sites, with the screened hybrid HSE06, r²SCAN with 1/ε∞ of exact exchange (DD-r²SCAN), the middle-range hybrid HISS and plain r²SCAN. Each has its own band edges and its own curves, along the line between the two charges' minima. A small v is a vacancy. These missed their lab check: half of 16 in HSE06 were 0.12 to 2.3 eV where the measured activation energy is under 0.09, so a high one doesn't show that the real capture is slow."], "members": [{"member": "(+1/0)", "note": "0 is never the stable charge. Its own record has further notes. HSE06's, DD-r²SCAN's and r²SCAN's rest on an extended curve.", "HSE06": 0.01, "DD-r²SCAN": 0.04, "HISS": 0.0, "r²SCAN": 0.01}, {"member": "(0/-1)", "note": "0 is never the stable charge. Its own record has further notes."}]}, {"quantity": "the classical barrier to capturing a hole, in eV, where the level is in the gap and the curves give one under 2.5", "methods_and_checks": ["DFT, in supercells of 120 to 224 sites, with the screened hybrid HSE06, r²SCAN with 1/ε∞ of exact exchange (DD-r²SCAN), the middle-range hybrid HISS and plain r²SCAN. Each has its own band edges and its own curves, along the line between the two charges' minima. A small v is a vacancy. These missed their lab check: half of 16 in HSE06 were 0.12 to 2.3 eV where the measured activation energy is under 0.09, so a high one doesn't show that the real capture is slow."], "members": [{"member": "(+1/0)", "note": "0 is never the stable charge. Its own record has further notes."}, {"member": "(0/-1)", "note": "0 is never the stable charge. Its own record has further notes. HSE06's, DD-r²SCAN's, HISS's and r²SCAN's rest on an extended curve.", "HSE06": 0.0, "DD-r²SCAN": 0.02, "HISS": 0.02, "r²SCAN": 0.02}]}]}